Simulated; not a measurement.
{"formula": "BaGeSe3", "space_group": "Cmce", "property": "refractive index and optical absorption", "method": {"name": "r²SCAN+rVV10 by independent particles, moved to HSE06's gap, without excitons, local fields, phonons or spin–orbit coupling", "program": "dft", "known_error": "In our tests on 54 crystals with direct gaps over 1.2 eV, it missed the refractive index measured below the gap by 3% on average, while Abbe numbers were about a quarter too high, and absorption near the edge was often only half the measured."}, "notes": ["The onsets share the error of HSE06's gap. In our tests on 150 semiconductors to which it gave 1 to 4 eV, HSE06 missed the measured gap by 0.3 eV on average, and was up to about 1 eV too narrow in ionic ones.", "The remaining notes are on the crystal's structure and ground state.", "The gap in r²SCAN+rVV10 is typically 20 to 30% too narrow, by our tests."], "caution": "Some of these results are doubtful; see the notes after them.", "values": {"refractive_index_at_long_wavelengths": 2.68, "electronic_permittivity": 7.33, "refractive_index_at_589_nm": 3.17, "refractive_index_at_589_nm_by_polarisation": {"along a": 4.31, "along b": 2.58, "along c": 2.61}, "birefringence_at_long_wavelengths": 0.811, "birefringence_at_589_nm": 1.726, "abbe_number": null, "onset_of_direct_absorption_at_1_per_μm_eV": 1.88, "onset_above_band_gap_eV": 0.21, "onset_of_direct_absorption_at_10_per_μm_eV": 2.32, "direct_absorption_at_589_nm_per_μm": 6.1, "efficiency_of_an_ideal_solar_cell_0.5_μm_thick_by_direct_absorption_percent": 21.8}, "structure": {"cell": {"a": 14.535, "b": 12.533, "c": 6.343}, "sites": [["Ba", "8e", 0.25, 0.118, 0.25], ["Ge", "8f", 0, 0.0879, 0.6705], ["Se", "8f", 0, 0.1037, 0.2918], ["Se", "16g", 0.1475, 0.1366, 0.7753]], "relaxed_in": "r²SCAN+rVV10", "starting_structure": "a calculated one from the Alexandria database"}, "ground_state": {"method": "r²SCAN+rVV10", "program": "dft", "energy_above_hull_meV_per_atom": 45, "magnetic_order": "none"}, "notes_on_the_results": {"notes": ["Every transition is moved up by 0.44 eV, which makes the least direct gap 1.87 eV, as in HSE06. The band gap in HSE06 is 1.67 eV, and without phonons nothing is absorbed between the two.", "The transition across r²SCAN+rVV10's least direct gap, at Γ, is allowed: its Kane energy 2|p|²/m is 5.89 eV, as a mean over polarisations (18 along a, 0.00 along b and 0.00 along c).", "Some polarisation reaches 1 per μm at 1.87 eV, and at 2.51 eV all of them do, a spread of 0.64 eV. By axis, it is first reached at 1.87 eV along a, 2.51 eV along b and 2.44 eV along c.", "Up to 9 eV, the mean ε₂, smoothed by 0.1 eV, has peaks of 6.7 at 2.6 eV and 9.8 at 6.3 eV.", "Light of 589 nm lies above the direct gap, so the index there is the real part of a complex one, which we haven't tested and which can change fast with the wavelength. The mean index rises by 0.0940 from 656 to 486 nm, for an Abbe number of 23.0, which doesn't count, since the crystal absorbs at or near those wavelengths.", "The mean indices, the absorption, its onsets and the efficiency are from n and k averaged over the three principal polarisations, whose permittivities are the eigenvalues of the complex tensor. The electronic permittivity is the mean of those eigenvalues in the static limit, and so needn't be the mean index squared. At 589 nm the three polarisations have indices of 2.58, 2.61 and 4.31, and coefficients 4πk/λ of 0.07, 0.03 and 18 per μm. Where the polarisations differ much, a real film or powder can be far from their mean, depending on its grains' size and orientation.", "Sunlight (AM1.5G) offers 23.5 mA/cm² above the band gap of 1.67 eV, of which a film 500 nm thick on a mirror, with no reflection at its front, absorbs 17.4 by direct transitions. With only the radiative loss of a perfect absorber with that gap, a film's efficiency would be 21.8%.", "The remaining notes are on the crystal's structure and ground state.", "The crystal lies 45 meV per atom above another structure of this formula, one built by analogy with a form of BaGeS₃, in space group P2_1/c."]}, "run_times": {"this_property": ["HSE06 single point with band energies (20 atoms, 45 k-points, bands at 6 k-points): 42 s on 32 vCPUs (Intel Xeon).", "r²SCAN+rVV10 single point with independent-particle optics (20 atoms, 32 k-points, 16-point k-mesh for the optics, 266 bands, k·p interpolation between the k-points): 4.8 min on 4 vCPUs (AMD EPYC).", "r²SCAN+rVV10 single point with independent-particle optics (20 atoms, 32 k-points, 1 k-point for the optics, 52 empty bands): 57 s on 4 vCPUs (AMD EPYC).", "Together these used 45 vCPU-minutes."]}}